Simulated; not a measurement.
{"formula": "Li2MnP4O12", "space_group": "Pnma", "property": "magnetic ordering temperature, exchange couplings and magnons", "method": {"name": "r²SCAN+U (U = 1.7 eV on Mn) fit to collinear orders' energies, with a classical Monte Carlo", "program": "The DFT code and UppASD 6.0.2", "known_error": "On oxides and fluorides with a U it was mostly too low, and came within a quarter of the measured ordering temperature for 7 of 9 in our first test but only 1 of 11 in a second, where it gave 0.1 to 2 times the measured one, and it was far too high for a ferromagnetic iodide."}, "notes": ["The couplings are from the energies of collinear orders, with the relaxed crystal held. 13 runs were made, in cells of up to 152 atoms. The k-meshes have 8 to 27 points.", "The magnons are from linear spin-wave theory without anisotropy.", "The Curie–Weiss temperature is much rougher than an ordering temperature, and can have the wrong sign where couplings compete.", "A coupling's neighbours are the number of such pairs that an atom of its first site has, on average.", "With the same couplings, quantum spins S would have mean-field and Curie–Weiss temperatures (S + 1)/S times as large as these classical ones.", "With a U the couplings and magnons may still be too strong. Classical spins order too low, which can hide that in the temperature.", "The remaining notes are on the crystal's structure and ground state.", "In our tests on oxides of divalent Mn or Ni, the gap in r²SCAN with a U was mostly too narrow, by up to 1.8 eV.", "r²SCAN+U can choose the wrong magnetic order, or give one to a crystal that really has none."], "values": {"neel_temperature_K": 0.84, "mean_field_temperature_K": 1.8, "curie_weiss_temperature_K": -2.2, "model_keeps_the_order": true, "magnon_bandwidth_meV": 0.18, "fastest_magnon_speed_km_per_s": 0.12, "slowest_magnon_speed_km_per_s": 0.05, "mean_spins_with_what_they_induce_μB": {"Mn": 5.0}, "chief_couplings": [{"pair": "Mn–Mn", "distance_Å": 4.85, "neighbours": 2, "spins": "opposed", "J_meV": -0.19}, {"pair": "Mn–Mn", "distance_Å": 6.11, "neighbours": 2, "spins": "opposed", "J_meV": 0.0}, {"pair": "Mn–Mn", "distance_Å": 7.71, "neighbours": 2, "spins": "opposed", "J_meV": -0.07}, {"pair": "Mn–Mn", "distance_Å": 8.2, "neighbours": 4, "spins": "parallel", "J_meV": -0.01}, {"pair": "Mn–Mn", "distance_Å": 8.46, "neighbours": 4, "spins": "parallel", "J_meV": -0.01}, {"pair": "Mn–Mn", "distance_Å": 9.31, "neighbours": 2, "spins": "parallel", "J_meV": 0.0}]}, "structure": {"cell": {"a": 9.438, "b": 9.31, "c": 10.093}, "sites": [["Li", "8d", 0.0057, 0.1013, 0.1741], ["Mn", "4c", 0.0121, 0.25, 0.8044], ["P", "4c", 0.2272, 0.25, 0.5154], ["P", "4c", 0.3057, 0.25, 0.1059], ["P", "8d", 0.2081, 0.5367, 0.3877], ["O", "4c", 0.1446, 0.25, 0.6394], ["O", "4c", 0.1495, 0.25, 0.1253], ["O", "4c", 0.3855, 0.25, 0.52], ["O", "4c", 0.4012, 0.25, 0.2228], ["O", "8d", 0.1166, 0.5707, 0.2711], ["O", "8d", 0.135, 0.0587, 0.8781], ["O", "8d", 0.1477, 0.6162, 0.5161], ["O", "8d", 0.1722, 0.1241, 0.4217]], "relaxed_in": "r²SCAN+U (U = 1.7 eV on Mn)", "starting_structure": "a measured one from the Crystallography Open Database"}, "ground_state": {"method": "r²SCAN+U", "program": "dft", "energy_above_hull_meV_per_atom": 10, "magnetic_order": "antiferromagnetic"}, "notes_on_the_results": {"notes": ["They are fitted to E = −Σ J e·e over pairs of unit vectors, so a positive J favours parallel spins. There are 6 couplings, out to 9.3 Å, which take in those of longer bonds. The fit misses the energies by 0.00 meV per spin, where those energies span 0.52 meV per spin.", "All of one atom's couplings add up to: Mn +0.47 meV. In such a sum each counts as positive where it favours this order. In the model, parallel spins lie 0.52 meV per spin above this order, with the structure held.", "In the model this order is stable against every small turn, so no spiral, canting or other order lies lower."]}, "run_times": {"this_property": ["r²SCAN+U single point, 13 runs (spin-polarised): from 20 s (76 atoms, 3×3×3 k-mesh) to 88 s (152 atoms, 8 k-points) on 16 vCPUs, summing to 11 min.", "UppASD, classical Heisenberg Monte Carlo temperature scan with the model's ground state and spin waves (4 spins and 32 couplings per cell, supercells of some thousands of spins): 19 s on 16 vCPUs (AMD EPYC).", "Together these used 2.9 vCPU-hours."]}}